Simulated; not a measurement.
{"formula": "C17H15N3S2", "space_group": "P-1", "property": "spin–orbit splittings at the band edges", "method": {"name": "r²SCAN with spin–orbit coupling", "program": "dft", "known_error": "In our tests on 11 semiconductors with no atom heavier than tellurium, r²SCAN's split-off energies were typically 5% under the measured ones (in Carrier and Wei, arXiv:cond-mat/0403409), while its gaps are usually too narrow, and its spin splittings have had only one test against measurement (Sakano et al., arXiv:1205.3005)."}, "notes": ["The bands, and so the gap, were made self-consistent with spin–orbit coupling, with no atom moved.", "The crystal has an inversion, which with time reversal keeps every level twofold, so no band's spins are split.", "Coordinates of k are in the reciprocal axes of the conventional cell.", "The remaining notes are on the crystal's structure and ground state.", "In a crystal of molecules, the gap in r²SCAN+rVV10 was typically 35 to 45% narrower than by G₀W₀ in our tests."], "structure": {"cell": {"a": 5.588, "b": 11.35, "c": 12.001, "alpha": 101.1, "beta": 91.7, "gamma": 99.26}, "sites": [["C", "2i", 0.0386, 0.3601, 0.103], ["C", "2i", 0.0376, 0.7526, 0.8675], ["C", "2i", 0.0636, 0.7502, 0.4988], ["C", "2i", 0.0818, 0.1498, 0.091], ["C", "2i", 0.1209, 0.2177, 0.4417], ["C", "2i", 0.1493, 0.7147, 0.2093], ["C", "2i", 0.2093, 0.8379, 0.2063], ["C", "2i", 0.2378, 0.3749, 0.0373], ["C", "2i", 0.2785, 0.1658, 0.0245], ["C", "2i", 0.3151, 0.6551, 0.2551], ["C", "2i", 0.3182, 0.3035, 0.4023], ["C", "2i", 0.3457, 0.7064, 0.7261], ["C", "2i", 0.3602, 0.2792, 0.9983], ["C", "2i", 0.4013, 0.1064, 0.313], ["C", "2i", 0.3966, 0.1574, 0.7035], ["C", "2i", 0.4365, 0.903, 0.2517], ["C", "2i", 0.4577, 0.2804, 0.702], ["H", "2i", -0.0286, 0.6658, 0.1754], ["H", "2i", 0.0199, 0.0618, 0.1126], ["H", "2i", 0.0564, 0.5652, 0.8681], ["H", "2i", 0.0817, 0.655, 0.4762], ["H", "2i", 0.08, 0.883, 0.1687], ["H", "2i", 0.198, 0.8163, 0.4704], ["H", "2i", 0.2196, 0.107, 0.6703], ["H", "2i", 0.2416, 0.3679, 0.3607], ["H", "2i", 0.296, 0.4634, 0.016], ["H", "2i", 0.2684, 0.5593, 0.2576], ["H", "2i", 0.295, 0.8711, 0.8048], ["H", "2i", 0.3257, 0.3257, 0.6671], ["H", "2i", 0.3706, 0.0896, 0.9939], ["H", "2i", 0.439, 0.3568, 0.4743], ["H", "2i", 0.5159, 0.292, 0.9477], ["N", "2i", 0.2338, 0.7793, 0.8014], ["N", "2i", 0.4587, 0.2316, 0.3222], ["N", "2i", 0.4936, 0.9721, 0.7494], ["S", "2i", 0.1669, 0.067, 0.4012], ["S", "2i", 0.2693, 0.5555, 0.6848]], "relaxed_in": "r²SCAN+rVV10", "starting_structure": "a measured one from the Crystallography Open Database"}, "values": {"r²SCAN_gap_without_the_coupling_eV": 3.0, "r²SCAN_gap_with_the_coupling_eV": 3.0, "valence_top_at": "near k = (0.08, 0.42, −0.17)", "conduction_bottom_at": "near k = (0.04, 0.46, −0.33)", "valence_spin_splitting_meV": 0, "valence_spin_splitting_coefficient_α_eV_Å": 0, "conduction_spin_splitting_meV": 0, "conduction_spin_splitting_coefficient_α_eV_Å": 0}, "ground_state": {"method": "r²SCAN+rVV10", "program": "dft", "energy_above_hull_meV_per_atom": 219, "magnetic_order": "none"}, "notes_on_the_results": {"notes": ["Without the coupling, neither edge is a threefold level that lies clear of the other bands, so no split-off energy is given."]}, "run_times": {"this_property": ["r²SCAN single point, 2 runs (74 atoms): 8 s (16 k-points) and 19 s (60 k-points) on 16 vCPUs (AMD EPYC).", "r²SCAN single point with band energies, 3 runs (74 atoms, 16 k-points): from 14 s (bands at 30 k-points) to 59 s (bands at 41 k-points) on 16 vCPUs, summing to 1.8 min.", "r²SCAN+SOC single point with band energies (74 atoms, 16 k-points, with a search for the band edges over many further k-points): 30 s on 16 vCPUs (AMD EPYC).", "Together these used 44 vCPU-minutes."]}}